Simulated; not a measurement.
{"formula": "C15H22O3", "space_group": "P1", "property": "effective masses", "method": {"name": "r²SCAN+rVV10 without spin–orbit coupling or phonons, as the bare bands' conductivity masses, averaged over each edge's carriers at 300 K", "program": "The DFT code and BoltzTraP2 26.3.1"}, "notes": ["A carrier's mass is the harmonic mean over directions.", "The distance to the next band is the least at one k-point, among the states within 0.1 eV of the edge.", "Coordinates of k are in the reciprocal axes of the conventional cell.", "The remaining notes are on the crystal's structure and ground state.", "In a crystal of molecules, the gap in r²SCAN+rVV10 was typically 35 to 45% narrower than by G₀W₀ in our tests."], "caution": "Some of these results are doubtful; see the notes after them.", "structure": {"cell": {"a": 6.005, "b": 6.628, "c": 8.562, "alpha": 105.57, "beta": 90.78, "gamma": 90.38}, "sites": [["C", "1a", 0, 0, 0], ["C", "1a", 0.0178, 0.6292, 0.3758], ["C", "1a", 0.06, 0.337, 0.5766], ["C", "1a", 0.1662, 0.4672, 0.7333], ["C", "1a", 0.1951, 0.4644, 0.343], ["C", "1a", 0.2165, 0.3215, 0.4379], ["C", "1a", 0.3421, 0.4517, 0.2149], ["C", "1a", 0.3869, 0.1718, 0.4095], ["C", "1a", 0.431, 0.0256, 0.5136], ["C", "1a", 0.5042, 0.2984, 0.1814], ["C", "1a", 0.5262, 0.1625, 0.2791], ["C", "1a", 0.6083, 0.8713, 0.9265], ["C", "1a", 0.672, 0.2513, 0.0484], ["C", "1a", 0.7152, 0.0154, 0.2216], ["C", "1a", 0.7569, 0.0306, 0.0471], ["H", "1a", 0.0248, 0.0169, 0.8776], ["H", "1a", 0.016, 0.7166, 0.5037], ["H", "1a", 0.0205, 0.1818, 0.591], ["H", "1a", 0.046, 0.7409, 0.3051], ["H", "1a", 0.057, 0.8454, 0.0038], ["H", "1a", 0.1054, 0.1158, 0.0838], ["H", "1a", 0.1147, 0.5081, 0.9645], ["H", "1a", 0.198, 0.6278, 0.7256], ["H", "1a", 0.3065, 0.0334, 0.6064], ["H", "1a", 0.3276, 0.4019, 0.7535], ["H", "1a", 0.4517, 0.5955, 0.0565], ["H", "1a", 0.4388, 0.8629, 0.4403], ["H", "1a", 0.4334, 0.9107, 0.951], ["H", "1a", 0.5928, 0.0626, 0.5758], ["H", "1a", 0.6041, 0.2563, 0.93], ["H", "1a", 0.6429, 0.8807, 0.803], ["H", "1a", 0.6799, 0.8548, 0.2251], ["H", "1a", 0.7796, 0.6044, 0.9029], ["H", "1a", 0.8102, 0.3644, 0.0753], ["H", "1a", 0.8646, 0.0669, 0.2975], ["H", "1a", 0.8507, 0.5613, 0.3453], ["H", "1a", 0.9014, 0.406, 0.5551], ["O", "1a", 0.023, 0.468, 0.8651], ["O", "1a", 0.316, 0.5881, 0.1206], ["O", "1a", 0.6307, 0.6612, 0.9353]], "relaxed_in": "r²SCAN+rVV10", "starting_structure": "a measured one from the Crystallography Open Database"}, "values": {"electron_mass_mₑ": 2.4, "electron_masses_by_direction_mₑ": {"at 7° from a": 1.0, "at 14° from c": 4.8, "at 13° from the normal to the ac plane": 16}, "electron_density_of_states_mass_mₑ": 3.6, "effective_density_of_conduction_states_at_300_K_per_cm3": 1.7e+20, "conduction_bottom_at": "zone-boundary point k = (0.5, 0.5, −0.5)", "distance_to_the_next_conduction_band_eV": 0.43, "hole_mass_mₑ": 5.1, "hole_masses_by_direction_mₑ": {"at 14° from b": 2.9, "at 14° from a": 6.1, "at 6° from the normal to the ab plane": 14}, "hole_density_of_states_mass_mₑ": 4.6, "effective_density_of_valence_states_at_300_K_per_cm3": 2.5e+20, "valence_top_at": "zone-boundary point k = (0.5, 0, −0.5)", "distance_to_the_next_valence_band_eV": 0.2}, "ground_state": {"method": "r²SCAN+rVV10", "program": "dft", "energy_above_hull_meV_per_atom": 113, "magnetic_order": "none"}, "notes_on_the_results": {"notes": ["The remaining notes are on the crystal's structure and ground state.", "Its volume ends 5% smaller than in the measured structure from which it began. The calculation leaves out thermal and zero-point expansion."], "on_the_method": {"known_error": "We have no test on crystals of molecules or on bands as narrow as its holes', whose masses depend strongly on the functional, and whose real carriers often hop as small polarons."}}, "run_times": {"this_property": ["r²SCAN+rVV10 single point with band energies, 5 runs (40 atoms, 36 k-points): from 15 s (bands at 82 k-points) to 25 s (bands at 320 k-points) on 16 vCPUs (AMD EPYC), summing to 96 s.", "BoltzTraP2, band interpolation and Boltzmann transport (40 atoms, 4 bands, 603 irreducible k-points): 6 s on 4 vCPUs (AMD EPYC).", "Together these used 26 vCPU-minutes."]}}